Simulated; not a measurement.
{"formula": "EuTiO3Br", "space_group": "C2/m", "property": "band gap", "method": {"name": "HSE06, without phonons or spin–orbit coupling", "program": "dft", "known_error": "We have no test on trivalent europium, whose empty 4f level may set the gap, and in our tests on three chalcogenides of divalent europium, whose gaps start from 4f levels, HSE06 was 1 to 1.5 eV narrower than the measured gap."}, "notes": ["The least direct gap is taken within one spin.", "HSE06's band edges were sought on its k-mesh, at points where the ground state's bands lie at or near their edges, and where its own levels pointed to a narrower gap. So a place that symmetry doesn't fix is usually taken from those bands, and is only rough.", "HSE06 with spin–orbit coupling isn't set up here for magnets.", "Spin–orbit coupling, which is left out, splits a partly filled f shell, and may change this gap markedly.", "Coordinates of k are in the reciprocal axes of the conventional cell.", "The remaining notes are on the crystal's structure and ground state.", "r²SCAN puts Eu's filled 4f levels too high, which narrows the gap of a compound of divalent Eu or closes it, and its volume can be 5% too small. It also binds trivalent Eu too weakly, by about 0.6 eV for each Eu atom beyond its usual error, in our test against measurement.", "r²SCAN can choose the wrong magnetic order, or give one to a crystal that really has none."], "caution": "The crystal's structure or ground state is in some doubt; see the notes after the results.", "values": {"band_gap_eV": 2.6, "gap_type": "indirect, but nearly direct", "valence_top_at": "near k = (0.67, 0, −0.17)", "conduction_bottom_at": "Γ", "least_direct_gap_eV": 2.62, "least_direct_gap_at": "near k = (0.36, 0, −0.12)", "band_gap_with_spin_orbit_eV": null}, "structure": {"cell": {"a": 9.864, "b": 3.926, "c": 10.509, "beta": 106.14}, "sites": [["Eu", "4i", 0.2238, 0, 0.2183], ["Ti", "4i", 0.3794, 0, 0.5623], ["O", "4i", 0.1693, 0, 0.442], ["O", "4i", 0.3478, 0, 0.7292], ["O", "4i", 0.4254, 0, 0.3841], ["Br", "4i", 0.1078, 0, 0.8991]], "relaxed_in": "r²SCAN", "starting_structure": "a calculated one, made by putting other elements into a structure from the Materials Project or the Crystallography Open Database and relaxing it with the learned potential PET-OMat"}, "ground_state": {"method": "r²SCAN", "program": "dft", "energy_above_hull_meV_per_atom": 1, "band_gap_eV": 0.28, "magnetic_order": "ferromagnetic", "kind_of_order_is_decided_in_this_method": false}, "notes_on_the_results": {"notes": ["Both edges belong to the majority spin.", "The remaining notes are on the crystal's structure and ground state.", "Its Eu has a moment of about 6 μB, which marks it as trivalent, or nearly so. The real trivalent ion has no moment in its ground state, since its orbital moment, which is left out here, cancels its spin. r²SCAN also puts its one empty majority-spin 4f level at or just above the Fermi level, which closes any real gap or makes it far too narrow.", "The magnetic order is undecided, since the lowest states are too close to rank with confidence.", "The gap depends on the order: in r²SCAN and on the same k-points, another state, with opposed spins and no net moment, has a gap that is 0.09 eV wider."]}, "run_times": {"this_property": ["HSE06 single point with band energies (12 atoms, 54 k-points, bands at 8 k-points, spin-polarised): 45 s on 16 vCPUs (Intel Xeon)."]}}